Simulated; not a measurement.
{"formula": "Sr2BiSbO6", "space_group": "C2/m", "property": "refractive index and optical absorption", "method": {"name": "r²SCAN with spin–orbit coupling, by independent particles, with the shift that would give HSE06's gap without the coupling, and without excitons, local fields or phonons", "program": "dft", "known_error": "In our tests it missed 15 measured gaps of compounds of Tl, Pb or Bi by 0.4 eV on average, mostly too low, and eight refractive indices were 4% too high."}, "notes": ["Each transition is smeared by 0.1 eV, which limits how well an onset is placed.", "The remaining notes are on the crystal's structure and ground state.", "With spin–orbit coupling a gap in r²SCAN is usually too narrow, so it needn't be nearer the real one than the gap without."], "structure": {"cell": {"a": 10.149, "b": 5.91, "c": 5.977, "beta": 124.51}, "sites": [["Sr", "4i", 0.246, 0, 0.7297], ["Bi", "2a", 0, 0, 0], ["Sb", "2d", 0, 0.5, 0.5], ["O", "4i", 0.2732, 0, 0.173], ["O", "8j", 0.0576, 0.2641, 0.3309]], "relaxed_in": "r²SCAN", "starting_structure": "a calculated one from the Alexandria database"}, "values": {"refractive_index_at_long_wavelengths": 2.13, "electronic_permittivity": 4.56, "refractive_index_at_589_nm": 2.23, "refractive_index_at_589_nm_by_polarisation": {"along b": 2.2, "at 8° from a": 2.22, "nearly perpendicular to the ab plane": 2.26}, "birefringence_at_long_wavelengths": 0.056, "birefringence_at_589_nm": 0.064, "abbe_number": 15, "onset_of_direct_absorption_at_1_per_μm_eV": 3.74, "onset_above_band_gap_eV": 0.85, "onset_of_direct_absorption_at_10_per_μm_eV": 3.77, "direct_absorption_at_589_nm_per_μm": 0, "efficiency_of_an_ideal_solar_cell_0.5_μm_thick_by_direct_absorption_percent": 0.3}, "ground_state": {"method": "r²SCAN", "program": "dft", "energy_above_hull_meV_per_atom": 18, "magnetic_order": "none"}, "notes_on_the_results": {"notes": ["Every transition is moved up by 0.67 eV, which without the coupling would make the least direct gap 4.00 eV, as in HSE06. The coupling narrows r²SCAN's least direct gap by 0.26 eV, to 3.07 eV, which the shift makes 3.74 eV. It narrows r²SCAN's band gap by 0.27 eV, and the same change turns the 3.16 eV in HSE06 into 2.89 eV.", "Up to 11 eV, the mean ε₂, smoothed, has peaks of 6.5 at 4.1 eV, 6.7 at 5.5 eV, 4.0 at 7.4 eV and 4.0 at 9.8 eV.", "Sunlight (AM1.5G) offers 2.5 mA/cm² above the band gap of 2.89 eV, of which a film 500 nm thick on a mirror, with no reflection at its front, absorbs 0.1 by direct transitions. With only the radiative loss of a perfect absorber with that gap, a film's efficiency would be 0.3%. With so indirect a gap a real film also absorbs with a phonon's help, as silicon does, and could be far more efficient.", "Without the coupling, by the same functional and shift, absorption would reach 1 per μm at 4.00 eV, which is 0.84 eV above its band gap of 3.16 eV; the index at 589 nm would be 2.17; the Abbe number would be 19.7; a film's efficiency would be 0.0%.", "The remaining notes are on the crystal's structure and ground state.", "Another structure of this formula, one from Alexandria in space group P2_1/c, lies 13 meV per atom below the crystal.", "Without spin–orbit coupling, a wide gap in r²SCAN of an oxide of Bi is typically within about 10% of the measured edge of absorption."]}, "run_times": {"this_property": ["r²SCAN single point (10 atoms, 4×4×4 k-mesh): 8 s on 4 vCPUs (AMD EPYC).", "HSE06 single point (10 atoms, 4×4×4 k-mesh): 11 s on 16 vCPUs (AMD EPYC).", "r²SCAN+SOC single point with band energies (10 atoms, 4×4×4 k-mesh, with a search for the band edges over many further k-points): 11 s on 16 vCPUs (AMD EPYC).", "r²SCAN+SOC single point with independent-particle optics (10 atoms, 5×5×5 k-mesh, 15×15×15 k-mesh for the optics, 84 empty bands): 29 min on 16 vCPUs (AMD EPYC).", "r²SCAN single point with independent-particle optics (10 atoms, 5×5×5 k-mesh, 15×15×15 k-mesh for the optics, 42 empty bands): 2.2 min on 16 vCPUs (AMD EPYC).", "r²SCAN single point with independent-particle optics (10 atoms, 5×5×5 k-mesh, 42 empty bands): 5.2 min on 4 vCPUs (AMD EPYC).", "Together these used 8.7 vCPU-hours."]}}